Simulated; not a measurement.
{"material": "amorphous SiO₂/largely crystalline HfO₂ with an oxide layer of 75% Ba and 25% W", "family": "dipole layers between amorphous silica and largely crystalline hafnia", "design": {"dopant": "W", "codopant": "Ba", "share": 75}, "added_cations_1e14_per_cm2": {"Ba": 5.44, "W": 1.81}, "method": "Learned potentials made this structure. NEP89 quenched the two films, and PET-MAD relaxed them, and then, with every mass set to 25 u, melted the middle of the stack at 5000 K, held it at 3200 K for 4.5 ps, cooled it to 1400 K in 9 ps and then to 100 K, and relaxed it. r²SCAN at 500 eV (PAW, Γ point, dipole correction) then relaxed it for up to 12 steps, towards 0.12 eV/Å. Atoms tagged 0 stayed where the potentials put them, and those tagged 2 moved as one body. The undoped stacks' and crystalline oxides' values were calculated beforehand in the DFT code, with the same PAW files. A threshold shift is the vacuum step of a blank, which is the same stack with a layer of HfO₂, less this stack's.", "check_against_measurements": "This method missed its check: for six elements, differences between mean shifts were 0.32 V off, where 0.25 was allowed and predicting no change gives 0.44. That supports a large change's direction, and not its size. The other quantities are unchecked. No measured shift was compared for Ba. No measured shift was compared for W.", "limits": "There is no silicon channel, gate metal or fixed charge, and the layer was put at the interface by hand. The potentials have no explicit long-range electrostatics. PET-MAD's energies favour large dipoles more than r²SCAN's do, so it probably exaggerates differences between layers. The slab's free faces can set its gap. The melt's height is fixed by an assumed volume for each oxide, which the added thickness mostly repeats.", "note": "This is one small glass. Its step scatters from glass to glass by 0.6 to 1.2 V, depending on the layer, so only the mean of many is a prediction. A state's shares are as the DFT code divides it among the atoms, and another division would give other shares.", "zero_of_the_shifts": "The blank only adds HfO₂ to HfO₂, which should shift nothing, yet its vacuum step lies 0.26 ± 0.05 V from that of the stack with no layer, for an unknown cause. So the zero of these shifts is unsure by about that much, and those from the blank were mostly more negative than the measured ones.", "threshold_shift_of_all_cells_V": {"mean": -1.109, "standard_error": 0.077, "cells": 126, "mean_from_the_stack_with_no_layer": -0.844}, "r2SCAN": {"vacuum_step_hafnia_less_silica_eV": -1.523, "slab_gap_eV": 2.369, "highest_filled_state_shares": {"O": 0.94, "Si": 0.03, "Hf": 0.0, "W": 0.0, "Ba": 0.02}, "lowest_empty_state_shares": {"O": 0.43, "Si": 0.01, "Hf": 0.04, "W": 0.51, "Ba": 0.01}, "threshold_shift_V": -0.122, "largest_force_left_eV_per_angstrom": 0.086, "dopants": {"Ba": {"effective_coordination_number": 4.35, "oxygen_bond_angstrom": 2.647, "share_of_its_oxygens_on_Si": 0.64, "share_of_its_oxygens_on_Hf": 0.24}, "W": {"effective_coordination_number": 4.31, "oxygen_bond_angstrom": 1.817, "share_of_its_oxygens_on_Si": 0.22, "share_of_its_oxygens_on_Hf": 0.44}}, "Si_O_Si_bridges": 43, "oxygens_on_one_Si": 10, "O_O_bonds": 0}, "structure_from_the_learned_potentials": {"cell_angstrom": [10.5, 10.5, 30.0], "elements": "O O O O O O Si Si Si O O O Si O Si Si Si Si O O O O O Si O O O Si O O Si O O O Si O O O Si O O Si O O O O O Si Si O Si O O O O O Si O O Si O Si O Si Si Si O O Si O O O O Hf Hf O Hf Hf O O Hf O O O Hf O O O O O O O Hf O Hf O O O O O Hf Hf O O O Hf Hf Hf O Hf O Hf O O O Hf O Hf O O O O O Hf O O O O O Hf O O Hf O Hf O O O Hf O O Hf Hf O O O O O O O W Ba Ba Ba O O Ba O O Ba Ba W O O", "tags": "11001100000011010001100001110101101101101100000100001011100001010101011112222112122221212122212121222122211211112112121221211112221211111111221211111111111111111111", "positions_angstrom": [[6.149, 5.539, 12.46], [3.373, 5.54, 10.696], [2.245, 6.961, 5.928], [9.739, 0.756, 5.141], [9.689, 2.896, 14.409], [6.947, 10.077, 10.188], [4.377, 3.445, 6.709], [8.325, 4.834, 6.49], [2.793, 5.748, 6.856], [3.972, 4.904, 6.077], [1.731, 2.239, 8.779], [9.006, 8.667, 5.469], [5.337, 10.312, 13.391], [4.0, 8.035, 10.257], [6.05, 4.673, 8.717], [8.846, 3.956, 13.618], [5.438, 9.182, 6.545], [8.047, 7.608, 6.266], [8.058, 1.578, 6.912], [5.36, 3.009, 11.665], [1.039, 6.236, 11.47], [2.16, 9.079, 7.678], [0.265, 2.458, 6.718], [9.608, 6.411, 8.5], [4.755, 3.789, 8.269], [7.063, 4.011, 9.73], [4.664, 9.85, 14.793], [0.814, 10.08, 11.236], [3.973, 8.956, 5.87], [8.26, 5.206, 14.633], [6.451, 1.424, 6.79], [7.521, 3.277, 12.971], [0.251, 3.854, 19.109], [10.213, 9.863, 7.348], [10.407, 5.172, 11.128], [0.486, 3.77, 10.516], [1.187, 9.284, 5.271], [5.571, 6.142, 9.308], [4.288, 1.812, 11.457], [9.506, 5.06, 7.602], [9.434, 5.987, 10.06], [2.536, 5.9, 12.078], [5.422, 9.258, 8.188], [1.712, 4.614, 7.328], [3.032, 2.526, 6.595], [6.487, 8.022, 6.139], [5.645, 2.652, 6.077], [4.018, 6.54, 9.612], [9.346, 2.083, 6.052], [3.34, 6.514, 8.169], [2.411, 8.58, 6.142], [6.914, 4.845, 7.336], [5.002, 9.082, 12.338], [8.411, 7.38, 7.875], [0.525, 9.448, 9.783], [9.514, 4.835, 12.419], [1.468, 2.46, 10.365], [0.404, 7.352, 8.272], [8.251, 6.157, 5.552], [1.647, 2.975, 7.35], [6.047, 0.08, 5.986], [3.553, 8.61, 11.728], [5.942, 1.275, 8.322], [5.973, 4.014, 12.878], [10.173, 9.781, 5.727], [5.698, 10.472, 9.297], [8.738, 3.546, 5.568], [4.564, 0.695, 10.277], [0.667, 8.96, 8.292], [3.057, 7.359, 12.615], [0.615, 1.219, 10.987], [6.866, 0.187, 13.658], [2.38, 9.723, 11.609], [2.061, 4.373, 23.327], [9.058, 4.367, 23.333], [0.309, 0.232, 23.035], [0.314, 6.957, 24.428], [7.192, 8.165, 20.676], [5.564, 1.588, 20.994], [7.312, 5.482, 23.048], [5.723, 5.352, 19.582], [7.312, 0.233, 23.042], [5.563, 5.813, 24.859], [0.293, 2.954, 22.844], [3.81, 1.704, 24.428], [9.055, 8.874, 21.09], [2.059, 0.564, 24.845], [1.793, 1.534, 20.583], [5.558, 3.001, 24.812], [2.14, 9.326, 21.212], [2.069, 8.257, 24.791], [3.828, 8.206, 22.839], [0.305, 1.705, 24.427], [2.03, 4.04, 21.196], [3.819, 6.959, 24.427], [4.928, 6.592, 18.258], [9.065, 8.254, 24.805], [7.632, 6.447, 19.782], [2.065, 5.817, 24.851], [2.052, 3.004, 24.794], [5.564, 9.619, 23.323], [0.418, 8.125, 20.671], [9.061, 0.559, 24.853], [3.813, 0.233, 23.033], [5.569, 8.255, 24.803], [7.303, 2.554, 20.581], [5.173, 8.352, 17.362], [5.564, 4.368, 23.336], [7.254, 4.038, 19.035], [3.822, 2.771, 20.705], [3.837, 4.274, 19.291], [5.571, 0.236, 19.341], [5.555, 0.558, 24.85], [9.08, 1.629, 20.755], [5.367, 3.729, 14.351], [7.308, 1.705, 24.435], [5.568, 4.074, 21.188], [9.06, 9.618, 23.326], [3.845, 1.366, 19.205], [9.067, 5.811, 24.857], [3.818, 2.954, 22.846], [0.63, 9.274, 19.112], [3.816, 5.481, 23.043], [2.264, 0.0, 19.368], [8.834, 5.972, 17.271], [7.044, 1.421, 18.898], [10.493, 6.486, 19.576], [9.051, 3.002, 24.81], [7.306, 2.952, 22.85], [2.062, 9.623, 23.319], [6.598, 8.9, 18.885], [0.31, 5.48, 23.042], [3.877, 8.007, 20.801], [3.589, 1.648, 15.726], [0.199, 2.701, 20.813], [9.048, 4.23, 21.143], [3.396, 8.519, 16.482], [10.203, 9.658, 12.266], [1.921, 5.178, 19.294], [3.844, 9.149, 19.156], [0.308, 8.204, 22.842], [7.316, 6.959, 24.434], [9.047, 5.095, 19.317], [7.318, 8.203, 22.844], [2.085, 0.141, 17.386], [9.26, 7.877, 15.286], [6.576, 7.396, 16.035], [1.753, 10.133, 14.815], [2.323, 6.844, 20.394], [2.852, 2.502, 11.165], [8.158, 6.609, 15.772], [3.055, 4.221, 15.413], [0.98, 7.869, 16.953], [6.239, 1.848, 15.902], [2.485, 4.802, 13.181], [1.924, 5.621, 17.433], [9.571, 0.28, 14.247], [5.172, 10.411, 17.292], [5.471, 6.824, 20.964], [7.99, 1.973, 10.557], [7.08, 7.454, 11.186], [3.138, 10.417, 15.857], [5.575, 9.432, 21.184], [4.36, 1.015, 12.869]]}, "structure_after_r2SCAN": {"cell_angstrom": [10.5, 10.5, 30.0], "elements": "O O O O O O Si Si Si O O O Si O Si Si Si Si O O O O O Si O O O Si O O Si O O O Si O O O Si O O Si O O O O O Si Si O Si O O O O O Si O O Si O Si O Si Si Si O O Si O O O O Hf Hf O Hf Hf O O Hf O O O Hf O O O O O O O Hf O Hf O O O O O Hf Hf O O O Hf Hf Hf O Hf O Hf O O O Hf O Hf O O O O O Hf O O O O O Hf O O Hf O Hf O O O Hf O O Hf Hf O O O O O O O W Ba Ba Ba O O Ba O O Ba Ba W O O", "tags": "11001100000011010001100001110101101101101100000100001011100001010101011112222112122221212122212121222122211211112112121221211112221211111111221211111111111111111111", "positions_angstrom": [[5.951, 5.535, 12.509], [3.314, 5.527, 10.692], [2.245, 6.961, 5.928], [9.739, 0.756, 5.141], [9.544, 2.904, 14.392], [6.864, 10.066, 10.232], [4.377, 3.445, 6.709], [8.325, 4.834, 6.49], [2.793, 5.748, 6.856], [3.972, 4.904, 6.077], [1.731, 2.239, 8.779], [9.006, 8.667, 5.469], [5.241, 10.332, 13.394], [3.982, 8.011, 10.288], [6.05, 4.673, 8.717], [8.712, 3.971, 13.597], [5.438, 9.182, 6.545], [8.047, 7.608, 6.266], [8.058, 1.578, 6.912], [5.268, 3.019, 11.645], [0.975, 6.192, 11.476], [2.16, 9.079, 7.678], [0.265, 2.458, 6.718], [9.608, 6.411, 8.5], [4.755, 3.789, 8.269], [7.053, 4.015, 9.74], [4.58, 10.005, 14.84], [0.762, 10.063, 11.244], [3.973, 8.956, 5.87], [8.139, 5.235, 14.591], [6.451, 1.424, 6.79], [7.39, 3.312, 12.949], [-0.152, 3.615, 19.131], [10.213, 9.863, 7.348], [10.334, 5.144, 11.12], [0.405, 3.744, 10.502], [1.187, 9.284, 5.271], [5.548, 6.126, 9.327], [4.211, 1.816, 11.425], [9.506, 5.06, 7.602], [9.394, 5.986, 10.05], [2.475, 5.869, 12.075], [5.422, 9.258, 8.188], [1.712, 4.614, 7.328], [3.032, 2.526, 6.595], [6.487, 8.022, 6.139], [5.645, 2.652, 6.077], [3.992, 6.521, 9.625], [9.346, 2.083, 6.052], [3.34, 6.514, 8.169], [2.411, 8.58, 6.142], [6.914, 4.845, 7.336], [4.906, 9.062, 12.401], [8.411, 7.38, 7.875], [0.489, 9.419, 9.789], [9.42, 4.823, 12.401], [1.397, 2.441, 10.355], [0.404, 7.352, 8.272], [8.251, 6.157, 5.552], [1.647, 2.975, 7.35], [6.047, 0.08, 5.986], [3.484, 8.584, 11.746], [5.942, 1.275, 8.322], [5.827, 4.0, 12.901], [10.173, 9.781, 5.727], [5.654, 10.477, 9.295], [8.738, 3.546, 5.568], [4.497, 0.714, 10.237], [0.667, 8.96, 8.292], [2.964, 7.334, 12.616], [0.546, 1.194, 10.961], [6.78, 0.177, 13.649], [2.33, 9.71, 11.601], [1.665, 4.099, 23.361], [8.662, 4.093, 23.367], [-0.086, -0.042, 23.069], [-0.081, 6.682, 24.462], [6.81, 7.914, 20.714], [5.189, 1.35, 21.043], [6.917, 5.208, 23.082], [5.326, 5.12, 19.622], [6.917, -0.041, 23.076], [5.168, 5.539, 24.893], [-0.102, 2.679, 22.878], [3.415, 1.43, 24.462], [8.672, 8.624, 21.127], [1.664, 0.29, 24.879], [1.352, 1.272, 20.568], [5.162, 2.727, 24.846], [1.763, 9.086, 21.23], [1.674, 7.982, 24.825], [3.433, 7.932, 22.874], [-0.09, 1.431, 24.461], [1.635, 3.777, 21.227], [3.424, 6.684, 24.462], [4.52, 6.385, 18.315], [8.669, 7.98, 24.839], [7.242, 6.207, 19.815], [1.67, 5.543, 24.885], [1.657, 2.729, 24.828], [5.169, 9.344, 23.358], [0.035, 7.886, 20.689], [8.665, 0.284, 24.887], [3.418, -0.041, 23.067], [5.174, 7.981, 24.837], [6.919, 2.332, 20.621], [4.83, 8.13, 17.422], [5.168, 4.093, 23.37], [6.854, 3.811, 19.056], [3.427, 2.535, 20.737], [3.446, 4.035, 19.335], [5.203, 0.014, 19.4], [5.16, 0.284, 24.885], [8.678, 1.381, 20.808], [5.231, 3.624, 14.365], [6.913, 1.43, 24.469], [5.178, 3.831, 21.221], [8.664, 9.344, 23.36], [3.457, 1.109, 19.28], [8.672, 5.537, 24.891], [3.423, 2.68, 22.881], [0.268, 8.991, 19.102], [3.421, 5.206, 23.077], [1.879, -0.256, 19.374], [8.533, 5.779, 17.318], [6.669, 1.197, 18.937], [10.103, 6.206, 19.691], [8.656, 2.728, 24.845], [6.911, 2.677, 22.884], [1.667, 9.348, 23.354], [6.252, 8.688, 18.935], [-0.085, 5.205, 23.076], [3.493, 7.763, 20.828], [3.379, 1.618, 15.986], [-0.207, 2.455, 20.837], [8.632, 3.975, 21.17], [3.205, 8.371, 16.311], [10.17, 9.639, 12.295], [1.512, 4.945, 19.327], [3.461, 8.886, 19.156], [-0.087, 7.93, 22.876], [6.921, 6.684, 24.468], [8.652, 4.854, 19.341], [6.923, 7.929, 22.879], [1.792, -0.146, 17.375], [8.947, 7.866, 15.468], [6.256, 7.169, 16.119], [1.695, 10.239, 14.733], [1.941, 6.602, 20.426], [2.766, 2.497, 11.173], [7.896, 6.517, 15.845], [2.898, 4.144, 15.428], [0.806, 7.711, 16.886], [6.006, 1.685, 15.98], [2.411, 4.774, 13.182], [1.581, 5.429, 17.483], [9.481, 0.293, 14.261], [4.802, 10.206, 17.36], [5.081, 6.574, 21.014], [7.905, 1.958, 10.614], [6.997, 7.44, 11.22], [2.986, 10.363, 15.91], [5.174, 9.179, 21.216], [4.274, 1.017, 12.83]]}, "run_times": ["melt and quench of 2 cells with the learned potential PET-MAD, 64 runs (164 atoms): 1,806 to 5,911 s each on 4 vCPUs (AMD EPYC, Intel Xeon).", "r²SCAN relaxation, 127 runs (164 atoms): 127 to 850 s each on 16 vCPUs (AMD EPYC, Intel Xeon).", "HSE06 single point, 4 runs (164 atoms): 457 to 719 s each on 16 vCPUs (AMD EPYC)."]}